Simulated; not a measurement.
{"fragment": "Cl2", "formula": "Cl2", "face": "MnP-type RhSi(011)", "about": "Part of a network of reactions for the thermal atomic layer deposition of RhSi on itself. The slab was cut from the crystal at rev-vdW-DF2's lattice (a = 5.570, b = 3.107, c = 6.393 Å), and is 7.0 Å thick, with its lowest 50% of atoms held and Si outermost. In rev-vdW-DF2 it had the lowest surface energy of 38 endings of 9 low-index faces that aren't polar, each in its smallest cell, at chemical potentials midway between those of the film's equilibria with its two neighbouring solids. In rev-vdW-DF2's tests of this slab with Cl, CO and an adatom, a finer k-mesh than the energies' moved an energy of adsorption by up to 0.02 eV (1.2%), and more held layers by 0.05 eV (3.8%), where the percentages are of those energies' mean size. The film is taken to be this form of the crystal, though it may grow in another, or be amorphous.", "method": "Plane-wave PAW DFT. rev-vdW-DF2 made the structures and vibrations, from starts that learned potentials proposed, and r²SCAN+rVV10, optB88-vdW and RPBE are single points on those structures. optB88-vdW is close kin to rev-vdW-DF2, so their agreement shows little, and RPBE has no dispersion, so it binds large fragments too weakly. A star marks what is adsorbed. Each fragment is alone in its cell on a clean face, where a film that grows is crowded and rough. Energies are electronic, with no zero-point energy unless they say so. The slab is Rh48Si48, with its lowest 48 atoms held, in a cell of 1.58 nm² by 22.5 Å, with a dipole correction. Its k-mesh is 2×2 shifted for structures and 2×2 shifted for energies, which are extrapolated from a Gaussian smearing of 0.2 eV. Each energy had a search for lower electronic states. rev-vdW-DF2's also tested for a magnet, and the other methods have spin only where it found one. Free molecules and solids were relaxed in rev-vdW-DF2 too, in cells and meshes of their own, and each method has one cutoff for them and the slab. Atoms count as bonded within 1.22 times the sum of their covalent radii plus 0.1 Å, and hollows of different stacking aren't told apart. Wavenumbers are with the slab held still, so by the reduced mass the stretch of a bond to one of its atoms is too low, by up to about half where that atom is much the lighter.", "search": "The learned potential PET-MAD relaxed 40 starts, which were made by docking it at random sites. Another learned potential relaxed 48 more starts. DFT relaxed 2 of the proposed structures.", "known_errors": ["Against 9 binding energies of H, O and small molecules on Ru, Rh and Ir, derived from measurements, the mean absolute error was 0.33 eV (29% of the mean size) in rev-vdW-DF2, 0.49 (43%) in r²SCAN+rVV10, 0.33 (29%) in optB88-vdW and 0.29 (25%) in RPBE. In rev-vdW-DF2, all of them were too strong. RPBE's error is mostly that of NH₃ and two alkanes, which it binds too weakly or not at all. In rev-vdW-DF2, 7 differences between them of over 0.2 eV (0.61 on average) were 25% off, and 100% had the right sign. So rev-vdW-DF2 missed our pass mark (0.2 eV and 25%, with differences under 50% off and 85% right in sign). Trends between faces are barely tested. No measured case had a halogen, a precursor or a large ligand, or was on Mo or a compound.", "A random 75 early fragments were searched again, about three times as hard and from another seed. In rev-vdW-DF2 that found a state over 0.1 eV lower (3% of a mean formation energy) in 6 of them, by at most 0.8 eV. The larger ones among them had had about 50 to 65 starts on PET-MAD, where later ones have 112."], "first_starts_that_became_something_else_on_PET-MAD": {"2 Cl*": 40}, "outcome": "No minimum was found in which it stays whole. In rev-vdW-DF2 the lowest of its starts relaxed to 2 Cl*.", "run_times": ["a search for a fragment's poses with the learned potential PET-MAD (98 atoms): 116 s on 16 vCPUs (AMD EPYC).", "relaxations with a learned potential, and not DFT (98 atoms): 10 s on one shared H100.", "rev-vdW-DF2 relaxation of a slab, 3 runs (96 to 98 atoms): 34 to 103 s each on 16 vCPUs (AMD EPYC).", "rev-vdW-DF2 single point on a slab, with a search for lower electronic states, 2 runs (96 atoms): 20 to 224 s each on 16 vCPUs (AMD EPYC).", "r²SCAN+rVV10 single point on a slab, with a search for lower electronic states (96 atoms): 98 s on 16 vCPUs (AMD EPYC).", "optB88-vdW single point on a slab, with a search for lower electronic states (96 atoms): 34 s on 16 vCPUs (AMD EPYC).", "RPBE single point on a slab, with a search for lower electronic states (96 atoms): 19 s on 16 vCPUs (AMD EPYC)."]}